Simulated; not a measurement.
{"formula": "Ba2LaCu2CoO7", "space_group": "Pmmm", "property": "band gap", "method": {"name": "HSE06, without phonons or spin–orbit coupling", "program": "dft", "known_error": "In our tests on 44 magnetic insulators of 3d metals, HSE06 missed the measured gap, mostly an edge of absorption, by 0.7 eV on average, and was usually too wide."}, "notes": ["Whether the gap is direct is judged in the zone of the magnetic cell, which is twice as large as the crystal's primitive cell and folds its bands.", "HSE06 can hold up moments and open a false gap in a compound that is really a metal, as many with one d electron or a mixed valence are.", "The remaining notes are on the crystal's structure and ground state.", "r²SCAN binds monovalent Cu in oxides too weakly against divalent Cu and the metal, by about 0.1 eV for each Cu atom in our test against measurement. So it makes Cu₂O unstable against CuO and Cu, though the real one is stable.", "r²SCAN+U can choose the wrong magnetic order, or give one to a crystal that really has none."], "values": {"band_gap_eV": 1.45, "gap_type": "indirect", "least_direct_gap_eV": 1.73, "sizes_of_the_largest_moments_within_atomic_spheres_μB": {"Co": 1.72, "Cu": 0.68}}, "structure": {"cell": {"a": 3.906, "b": 3.911, "c": 11.808}, "sites": [["Ba", "2q", 0, 0, 0.3171], ["La", "1a", 0, 0, 0], ["Cu", "2t", 0.5, 0.5, 0.1509], ["Co", "1h", 0.5, 0.5, 0.5], ["O", "1d", 0.5, 0, 0.5], ["O", "2r", 0, 0.5, 0.1351], ["O", "2s", 0.5, 0, 0.1335], ["O", "2t", 0.5, 0.5, 0.3477]], "relaxed_in": "r²SCAN+U (U = 2.3 eV on Co)", "starting_structure": "a calculated one from the Materials Project"}, "ground_state": {"method": "r²SCAN+U", "program": "dft", "energy_above_hull_meV_per_atom": 21, "band_gap_eV": 0.19, "magnetic_order": "antiferromagnetic"}, "run_times": {"this_property": ["HSE06 single point with band energies, 2 runs (26 atoms, 30 k-points, bands at 5 k-points, spin-polarised): 1.9 to 2.3 min each on 16 vCPUs (AMD EPYC)."]}}